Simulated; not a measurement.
{"material": "amorphous SiO₂/largely crystalline HfO₂ with an oxide layer of 50% La and 50% Lu", "family": "dipole layers between amorphous silica and largely crystalline hafnia", "design": {"dopant": "La", "codopant": "Lu", "share": 50}, "added_cations_1e14_per_cm2": {"La": 3.63, "Lu": 3.63}, "method": "Learned potentials made this structure. NEP89 quenched the two films, and PET-MAD relaxed them, and then, with every mass set to 25 u, melted the middle of the stack at 5000 K, held it at 3200 K for 4.5 ps, cooled it to 1400 K in 9 ps and then to 100 K, and relaxed it. r²SCAN at 500 eV (PAW, Γ point, dipole correction) then relaxed it for up to 12 steps, towards 0.12 eV/Å. Atoms tagged 0 stayed where the potentials put them, and those tagged 2 moved as one body. The undoped stacks' and crystalline oxides' values were calculated beforehand in the DFT code, with the same PAW files. A threshold shift is the vacuum step of a blank, which is the same stack with a layer of HfO₂, less this stack's.", "check_against_measurements": "This method missed its check: for six elements, differences between mean shifts were 0.32 V off, where 0.25 was allowed and predicting no change gives 0.44. That supports a large change's direction, and not its size. The other quantities are unchecked. No measured shift was compared for Lu.", "limits": "There is no silicon channel, gate metal or fixed charge, and the layer was put at the interface by hand. The potentials have no explicit long-range electrostatics. PET-MAD's energies favour large dipoles more than r²SCAN's do, so it probably exaggerates differences between layers. The slab's free faces can set its gap. The melt's height is fixed by an assumed volume for each oxide, which the added thickness mostly repeats.", "note": "This is one small glass. Its step scatters from glass to glass by 0.6 to 1.2 V, depending on the layer, so only the mean of many is a prediction. A state's shares are as the DFT code divides it among the atoms, and another division would give other shares.", "zero_of_the_shifts": "The blank only adds HfO₂ to HfO₂, which should shift nothing, yet its vacuum step lies 0.26 ± 0.05 V from that of the stack with no layer, for an unknown cause. So the zero of these shifts is unsure by about that much, and those from the blank were mostly more negative than the measured ones.", "threshold_shift_of_all_cells_V": {"mean": -0.413, "standard_error": 0.068, "cells": 128, "mean_from_the_stack_with_no_layer": -0.148}, "r2SCAN": {"vacuum_step_hafnia_less_silica_eV": -0.029, "slab_gap_eV": 3.578, "highest_filled_state_shares": {"Si": 0.0, "O": 0.96, "Hf": 0.04, "La": 0.0, "Lu": 0.0}, "lowest_empty_state_shares": {"Si": 0.12, "O": 0.48, "Hf": 0.02, "La": 0.36, "Lu": 0.02}, "threshold_shift_V": -0.823, "largest_force_left_eV_per_angstrom": 0.092, "dopants": {"La": {"effective_coordination_number": 5.54, "oxygen_bond_angstrom": 2.464, "share_of_its_oxygens_on_Si": 0.5, "share_of_its_oxygens_on_Hf": 0.62}, "Lu": {"effective_coordination_number": 5.3, "oxygen_bond_angstrom": 2.217, "share_of_its_oxygens_on_Si": 0.45, "share_of_its_oxygens_on_Hf": 0.7}}, "Si_O_Si_bridges": 41, "oxygens_on_one_Si": 14, "O_O_bonds": 0}, "structure_from_the_learned_potentials": {"cell_angstrom": [10.5, 10.5, 29.0], "elements": "Si O Si O O O O O O Si O O O O Si Si O Si O Si O O O O Si O Si Si O O Si O O Si Si Si O O O Si O Si O O O Si Si Si Si O O O O O O O O O O O Si Si O O Si O O Si O O O O O O O Hf Hf O O Hf O O O Hf O O Hf O Hf O O Hf O Hf O O Hf Hf O O Hf O O Hf O O O O Hf Hf Hf O O O O O Hf O Hf O O O O O O O O Hf Hf O O O Hf Hf Hf O O O O O O Hf Hf O O O La O La O O O O O O Lu O Lu Lu O O La Lu La", "tags": "00010100001101010001111001111001111101100101001000011001000111011110001111212111112121212121211111221211212122221112212222211211122122121222122211111111111111111111", "positions_angstrom": [[9.522, 5.212, 6.275], [1.116, 10.161, 7.486], [8.882, 2.516, 6.268], [9.039, 7.222, 13.815], [2.77, 6.05, 5.443], [8.565, 2.143, 11.946], [8.828, 3.955, 5.491], [6.67, 3.954, 8.841], [2.35, 8.626, 5.561], [1.227, 9.735, 5.896], [2.922, 7.98, 12.259], [5.349, 4.045, 15.977], [7.623, 1.512, 6.001], [4.468, 8.264, 9.966], [9.323, 7.994, 6.215], [3.256, 4.455, 9.017], [2.025, 3.406, 5.18], [4.542, 7.228, 8.726], [2.175, 1.933, 7.231], [2.849, 0.85, 11.181], [7.547, 0.055, 10.657], [0.54, 1.851, 9.2], [3.318, 2.321, 11.641], [5.944, 7.46, 7.907], [6.15, 8.318, 6.527], [3.98, 10.268, 11.664], [7.876, 6.245, 14.518], [9.663, 7.901, 9.333], [2.708, 0.56, 9.566], [8.635, 5.38, 7.643], [1.447, 2.0, 5.774], [8.014, 8.182, 9.484], [6.171, 2.298, 10.74], [5.655, 8.257, 13.985], [7.007, 0.555, 14.381], [0.468, 3.254, 9.998], [1.71, 0.561, 5.053], [4.204, 3.171, 9.277], [5.537, 8.388, 12.378], [3.375, 7.465, 6.011], [9.518, 6.581, 5.433], [7.249, 1.377, 11.526], [7.717, 8.217, 6.107], [4.15, 5.772, 9.402], [3.365, 7.484, 7.636], [2.111, 4.739, 6.156], [10.074, 8.336, 14.532], [8.258, 4.146, 8.618], [6.875, 0.624, 7.167], [3.033, 4.495, 7.452], [9.944, 7.774, 7.721], [6.443, 1.045, 12.924], [0.551, 3.112, 11.619], [5.924, 9.937, 6.62], [8.842, 2.826, 7.866], [9.942, 9.53, 9.726], [4.935, 7.755, 5.556], [0.576, 4.932, 6.655], [10.242, 9.147, 5.527], [10.211, 6.827, 10.356], [8.332, 9.791, 9.483], [5.72, 2.693, 9.236], [5.98, 1.523, 8.16], [7.93, 4.911, 13.616], [4.177, 8.65, 11.503], [9.45, 4.076, 9.842], [6.337, 6.799, 14.249], [1.67, 0.915, 8.383], [10.326, 1.927, 5.896], [8.086, 10.448, 8.013], [1.766, 4.242, 9.679], [1.56, 0.539, 12.111], [6.409, 1.654, 15.422], [1.011, 7.558, 14.76], [1.467, 4.73, 23.943], [8.571, 1.742, 16.613], [8.472, 6.175, 22.412], [5.826, 8.183, 16.793], [1.204, 5.059, 13.285], [4.176, 9.374, 17.101], [8.694, 7.41, 18.465], [1.437, 1.316, 20.137], [6.715, 2.34, 21.937], [10.327, 6.334, 19.387], [1.46, 2.287, 23.88], [6.736, 9.085, 19.216], [3.216, 3.583, 23.519], [9.908, 4.128, 19.162], [6.717, 3.59, 23.523], [0.279, 5.792, 17.418], [4.97, 9.981, 23.939], [2.972, 7.622, 19.802], [10.214, 7.582, 21.922], [3.331, 1.12, 19.381], [8.528, 1.068, 20.177], [7.424, 2.52, 18.078], [4.498, 2.099, 16.303], [2.283, 3.299, 13.083], [6.72, 10.309, 22.126], [8.473, 9.987, 23.937], [6.788, 0.638, 19.154], [3.22, 5.054, 22.127], [3.539, 7.28, 17.841], [1.64, 7.264, 16.832], [10.216, 10.309, 22.116], [5.1, 1.104, 20.285], [3.215, 2.332, 21.931], [2.76, 5.776, 15.914], [4.97, 0.924, 22.417], [10.22, 8.836, 23.505], [1.468, 0.921, 22.404], [10.208, 2.336, 21.925], [6.651, 9.462, 14.529], [0.878, 2.391, 14.333], [3.544, 2.6, 14.585], [8.468, 2.294, 23.889], [4.97, 6.172, 22.416], [6.36, 5.773, 18.329], [3.221, 8.835, 23.509], [6.73, 7.588, 21.93], [3.223, 7.581, 21.927], [3.222, 10.305, 22.119], [4.964, 4.733, 23.947], [3.04, 2.361, 17.76], [10.27, 1.734, 17.718], [1.469, 7.539, 23.875], [3.324, 9.625, 19.077], [7.825, 8.495, 17.123], [10.135, 2.2, 19.725], [8.479, 7.544, 23.887], [6.719, 5.06, 22.134], [8.586, 0.864, 14.616], [8.468, 0.928, 22.411], [1.469, 6.167, 22.408], [6.788, 7.151, 19.801], [4.963, 2.29, 23.893], [3.849, 4.748, 13.066], [4.975, 7.54, 23.886], [8.469, 4.738, 23.944], [10.218, 5.054, 22.123], [4.83, 6.788, 20.249], [6.725, 8.837, 23.515], [10.215, 3.584, 23.515], [1.471, 9.981, 23.93], [4.095, 0.215, 15.558], [1.106, 7.874, 18.728], [9.826, 5.35, 12.059], [2.276, 9.154, 16.416], [0.956, 3.646, 16.522], [7.908, 6.268, 16.119], [5.039, 0.668, 17.84], [8.436, 6.054, 20.35], [10.458, 9.622, 13.663], [4.198, 8.1, 14.674], [9.446, 8.674, 15.96], [8.128, 4.688, 17.767], [7.816, 10.489, 17.396], [5.015, 6.087, 16.704], [2.75, 6.416, 13.776], [1.643, 6.109, 20.308], [9.142, 3.614, 16.175], [2.429, 9.861, 14.135], [10.189, 1.231, 12.997], [5.71, 3.687, 13.697]]}, "structure_after_r2SCAN": {"cell_angstrom": [10.5, 10.5, 29.0], "elements": "Si O Si O O O O O O Si O O O O Si Si O Si O Si O O O O Si O Si Si O O Si O O Si Si Si O O O Si O Si O O O Si Si Si Si O O O O O O O O O O O Si Si O O Si O O Si O O O O O O O Hf Hf O O Hf O O O Hf O O Hf O Hf O O Hf O Hf O O Hf Hf O O Hf O O Hf O O O O Hf Hf Hf O O O O O Hf O Hf O O O O O O O O Hf Hf O O O Hf Hf Hf O O O O O O Hf Hf O O O La O La O O O O O O Lu O Lu Lu O O La Lu La", "tags": "00010100001101010001111001111001111101100101001000011001000111011110001111212111112121212121211111221211212122221112212222211211122122121222122211111111111111111111", "positions_angstrom": [[9.522, 5.212, 6.275], [1.116, 10.161, 7.486], [8.882, 2.516, 6.268], [9.07, 7.161, 13.747], [2.77, 6.05, 5.443], [8.601, 1.9, 11.725], [8.828, 3.955, 5.491], [6.67, 3.954, 8.841], [2.35, 8.626, 5.561], [1.227, 9.735, 5.896], [2.952, 7.967, 12.214], [5.385, 3.988, 15.865], [7.623, 1.512, 6.001], [4.483, 8.284, 9.935], [9.323, 7.994, 6.215], [3.247, 4.456, 9.02], [2.025, 3.406, 5.18], [4.542, 7.228, 8.726], [2.175, 1.933, 7.231], [2.878, 0.814, 11.139], [7.295, -0.092, 10.561], [0.545, 1.845, 9.188], [3.313, 2.297, 11.575], [5.944, 7.46, 7.907], [6.15, 8.318, 6.527], [4.028, 10.262, 11.636], [7.914, 6.174, 14.461], [9.655, 7.893, 9.333], [2.733, 0.53, 9.525], [8.635, 5.38, 7.643], [1.447, 2.0, 5.774], [7.996, 8.105, 9.429], [6.152, 2.287, 10.728], [5.701, 8.208, 13.942], [7.034, 0.511, 14.312], [0.461, 3.242, 9.992], [1.71, 0.561, 5.053], [4.201, 3.176, 9.254], [5.573, 8.338, 12.332], [3.375, 7.465, 6.011], [9.518, 6.581, 5.433], [7.19, 1.257, 11.438], [7.717, 8.217, 6.107], [4.142, 5.776, 9.403], [3.365, 7.484, 7.636], [2.111, 4.739, 6.156], [10.114, 8.282, 14.444], [8.258, 4.146, 8.618], [6.875, 0.624, 7.167], [3.033, 4.495, 7.452], [9.944, 7.774, 7.721], [6.435, 1.002, 12.87], [0.533, 3.084, 11.603], [5.924, 9.937, 6.62], [8.842, 2.826, 7.866], [9.856, 9.522, 9.762], [4.935, 7.755, 5.556], [0.576, 4.932, 6.655], [10.242, 9.147, 5.527], [10.24, 6.818, 10.326], [8.248, 9.724, 9.464], [5.712, 2.696, 9.228], [5.98, 1.523, 8.16], [7.957, 4.853, 13.534], [4.211, 8.643, 11.481], [9.451, 4.071, 9.832], [6.379, 6.742, 14.196], [1.67, 0.915, 8.383], [10.326, 1.927, 5.896], [8.086, 10.448, 8.013], [1.756, 4.237, 9.674], [1.577, 0.478, 12.025], [6.453, 1.614, 15.346], [1.066, 7.535, 14.659], [1.568, 4.623, 23.78], [8.639, 1.692, 16.5], [8.574, 6.068, 22.249], [5.91, 8.13, 16.671], [1.225, 5.006, 13.278], [4.256, 9.317, 16.995], [8.798, 7.458, 18.429], [1.52, 1.186, 19.996], [6.816, 2.232, 21.774], [10.423, 6.297, 19.288], [1.562, 2.18, 23.717], [6.763, 9.022, 19.08], [3.317, 3.476, 23.356], [10.086, 3.996, 19.016], [6.818, 3.482, 23.36], [0.331, 5.774, 17.324], [5.071, 9.874, 23.776], [3.077, 7.573, 19.676], [10.315, 7.475, 21.758], [3.421, 1.062, 19.266], [8.632, 0.948, 20.03], [7.502, 2.461, 17.984], [4.54, 2.05, 16.218], [2.297, 3.245, 13.051], [6.821, 10.202, 21.963], [8.574, 9.88, 23.774], [6.87, 0.566, 19.043], [3.321, 4.946, 21.964], [3.618, 7.235, 17.714], [1.702, 7.234, 16.745], [10.318, 10.202, 21.952], [5.189, 1.01, 20.152], [3.316, 2.225, 21.768], [2.814, 5.733, 15.817], [5.072, 0.817, 22.254], [10.321, 8.729, 23.342], [1.569, 0.814, 22.241], [10.31, 2.229, 21.762], [6.71, 9.414, 14.45], [0.912, 2.286, 14.27], [3.57, 2.538, 14.503], [8.57, 2.187, 23.726], [5.072, 6.065, 22.253], [6.444, 5.728, 18.195], [3.323, 8.728, 23.346], [6.832, 7.48, 21.767], [3.325, 7.474, 21.764], [3.323, 10.198, 21.956], [5.065, 4.626, 23.784], [3.084, 2.326, 17.656], [10.345, 1.62, 17.562], [1.571, 7.432, 23.712], [3.424, 9.559, 18.967], [7.901, 8.447, 17.042], [10.24, 2.07, 19.582], [8.581, 7.436, 23.724], [6.82, 4.953, 21.97], [8.617, 0.822, 14.504], [8.569, 0.821, 22.248], [1.57, 6.06, 22.245], [6.876, 7.086, 19.672], [5.064, 2.183, 23.73], [3.862, 4.696, 12.978], [5.076, 7.433, 23.722], [8.57, 4.631, 23.781], [10.32, 4.947, 21.96], [4.924, 6.693, 20.103], [6.826, 8.73, 23.352], [10.317, 3.476, 23.352], [1.572, 9.874, 23.767], [4.166, 0.165, 15.446], [1.194, 7.845, 18.634], [9.874, 5.335, 12.049], [2.335, 9.124, 16.34], [0.997, 3.596, 16.491], [7.986, 6.199, 16.051], [5.09, 0.628, 17.724], [8.506, 5.882, 20.153], [10.458, 9.554, 13.543], [4.242, 8.052, 14.624], [9.523, 8.623, 15.883], [8.207, 4.59, 17.764], [7.86, 10.441, 17.269], [5.097, 6.04, 16.587], [2.796, 6.371, 13.713], [1.754, 6.036, 20.154], [9.19, 3.568, 16.102], [2.451, 9.842, 14.092], [10.206, 1.154, 12.911], [5.717, 3.625, 13.606]]}, "run_times": ["melt and quench of 2 cells with the learned potential PET-MAD, 64 runs (164 atoms): 2,017 to 5,329 s each on 4 vCPUs (AMD EPYC, Intel Xeon).", "r²SCAN relaxation, 128 runs (164 atoms): 129 to 757 s each on 16 vCPUs (AMD EPYC, Intel Xeon).", "HSE06 single point, 4 runs (164 atoms): 446 to 732 s each on 16 vCPUs (AMD EPYC, Intel Xeon)."]}